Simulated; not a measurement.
{"formula": "ScPdZn", "space_group": "Cmcm", "property": "surface energy and work function", "of": {"face": "(0 0 1)", "termination": "half a plane of Zn, with ScPd at 1.31 Å beneath it as cut"}, "method": {"name": "r²SCAN on a slab", "program": "dft", "known_error": "In our r²SCAN tests, work functions were 0.2 eV too low on average and up to 0.7 (37 faces of 16 crystals), and five elements' mean surface energies within 21% of measurement; compounds' are untested."}, "notes": ["The surface stress is rough: in our test on one face of a metal, it went from 0.8 to 1.9 N/m with the mesh and the thickness.", "The cut leaves half of one plane on each side, and a face that ends in a whole plane can have very different values.", "The cut breaks 15.4 Sc–Zn (2.97 to 3.14 Å), 10.3 Pd–Zn (2.66 Å), 10.3 Sc–Pd (2.81 Å), 10.3 Sc–Sc (3.47 Å), 5.1 Pd–Pd (3.15 Å) and 5.1 Zn–Zn (2.62 Å) bonds per nm², for the two new faces together.", "The slab is bare and stoichiometric. A learned potential (PET-OMat) chose its cut and starting positions, from which r²SCAN relaxed it. A reconstruction may have been missed, and no other thickness was tried."], "caution": "The crystal's structure or ground state is in some doubt; see the notes after the results.", "values": {"surface_energy_J_per_m2": 1.48, "work_function_eV": 3.97, "tensile_surface_stress_averaged_over_directions_N_per_m": 1.1, "outer_atoms_move_out_from_slab_middle_A": {"Zn": -0.22}}, "structure": {"cell": {"a": 4.286, "b": 9.104, "c": 5.243}, "sites": [["Sc", "4c", 0, 0.2929, 0.25], ["Pd", "4c", 0, 0.5961, 0.25], ["Zn", "4a", 0, 0, 0]], "relaxed_in": "r²SCAN", "starting_structure": "a calculated one from the Materials Project", "slab": {"atoms": 36, "thickness_A": 15.7, "surface_cell": {"a": 4.29, "b": 9.1, "gamma": 90.0}}}, "ground_state": {"method": "r²SCAN", "program": "dft", "energy_above_hull_meV_per_atom": 0, "magnetic_order": "none"}, "notes_on_the_results": {"notes": ["Another cut of this face gives 1.48 J/m², as the mean of its two sides.", "The remaining notes are on the crystal's structure and ground state.", "Learned potentials relaxed some other structures of this formula and put them higher, and DFT didn't calculate them, so one may still be lower."]}, "run_times": {"this_property": ["The learned potential PET-OMat, first guess at the structure, which DFT may not use (6 atoms): 8 s on 4 vCPUs (AMD EPYC).", "The learned potential PET-OMat, screening and relaxations of candidate slabs, 3 runs (at most 112 atoms): from 27 s (1 face) to 3.2 min (13 faces) on 16 vCPUs (AMD EPYC), summing to 4.1 min.", "r²SCAN relaxation in a fixed cell, 5 runs (cell with vacuum): from 19 s (18 atoms, 63 k-points, 4 steps) to 58 s (36 atoms, 36 k-points, 5 steps) on 16 vCPUs (AMD EPYC), summing to 3.0 min.", "r²SCAN single point, 10 runs: from 11 s (6 atoms, 13×13×13 k-mesh) to 56 s (36 atoms, 78 k-points, cell with vacuum) on 16 vCPUs (AMD EPYC), summing to 5.0 min.", "Together these used 3.3 vCPU-hours.", "These runs were for 5 cuts of its faces together."]}}